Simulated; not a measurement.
{"material": "amorphous Pr₂Zr₂O₇ on 4H-SiC", "family": "amorphous insulators on GaN and silicon carbide", "design": {"channel": "4H-SiC", "host": "Zr", "guest": "Pr", "share": 0.5, "nitrogen": 0}, "what": "one periodic stack of amorphous Pr₂Zr₂O₇ and 4H-SiC(0001), with two interfaces", "formula": "Pr16Zr16C120H24O68Si120", "method": "Quenched from the melt with the learned potential PET-MAD, and partly relaxed in r²SCAN (our DFT code) with the channel's inner planes held. The barriers use this stack's line-up, HSE06 edges for the channel, and dielectric-dependent PBE0 edges for the vibrating glass. The channel is two mirrored halves, whose backs are capped with hydrogen and face each other across a gap.", "check_against_measurements": {"summary": "Barriers for holes were compared with 18 photoemission values from three groups, mostly of simple oxides on GaN. A change of insulator within one group's values was 0.63 eV off, against 1.03 eV for predicting no change, but among the metal oxides alone it was hardly better than predicting no change. Barriers for electrons failed the same check (1.6 eV off, no better than no change), and oxynitrides, the interface's own dipole and the other properties are unchecked.", "properties": {"barrier for holes": {"bar": "missed, with an error in a change of 0.63 eV, where 0.5 was allowed and predicting no change gives 1.03", "least_change_taken_as_resolved": "0.65 eV"}}, "failed": {"barrier for electrons": "an error in a change of 1.63 eV, against a bar of 0.50 and 1.60 for predicting no change"}}, "known_limit": "Against 12 measured cases on GaN and SiC, ten of this method's conduction edges were within about 0.8 eV, as often high as low. MgO's was about 3 eV too low, and that of an oxide of Al and Ti 1.5 eV too high. So a change in the barrier for electrons between insulators was no better than predicting none. Where our DFT code holds a lanthanide's 4f shell in the core, it uses pslibrary's PAW files with an added f projector. That projector was set by agreement with VASP, so a repeat in VASP isn't wholly independent.", "caveats": ["The learned potential treated Pr as La. DFT has Pr with its 4f shell in the core, so the edges leave out any 4f levels.", "By our own rule, a cell is partly crystallised if its cations' strongest Bragg peak is over half a perfect crystal's. Glassy ones have 0.15 to 0.4 of it, and some lie between.", "The hybrid's gaps of these glasses can miss those of real films by about 2 eV either way. Silica's is 9.9 eV against a measured 8.9 (Afanas'ev and Stesmans, 2000), and MgO's barriers on GaN are 2.3 eV for holes and 0.1 for electrons, against a measured 1.2 and 2.8 (Supardan and colleagues, 2019)."], "quench_ps": 13.8, "partly_crystallised": false, "strongest_bragg_peak_of_the_cations": 0.346, "barriers_ev": {"electrons": 0.251, "holes": 2.166}, "r2scan_gap_at_one_k_point_ev": 2.433, "largest_force_left_ev_angstrom": 0.09, "structure_from_learned_potential": {"lattice_angstrom": [[9.228, 5.328, 0.0], [-9.228, 5.328, 0.0], [0.0, 0.0, 45.183]], "sites_fractional": [["Si", 0.0003, 0.5046, 0.6052], ["Si", 0.1653, 0.8347, 0.6061], ["Si", 0.0016, 0.0011, 0.6071], ["Si", 0.1677, 0.3338, 0.6045], ["Si", 0.3315, 0.669, 0.6058], ["Si", 0.3395, 0.1686, 0.6073], ["Si", 0.4983, 0.5001, 0.6071], ["Si", 0.6605, 0.8304, 0.6064], ["Si", 0.4982, 0.001, 0.6076], ["Si", 0.6725, 0.3414, 0.607], ["Si", 0.832, 0.6712, 0.6065], ["Si", 0.8337, 0.172, 0.6061], ["C", 0.1666, 0.6689, 0.592], ["C", 0.3337, 0.0011, 0.5927], ["C", 0.169, 0.1661, 0.5932], ["C", 0.3333, 0.5023, 0.5923], ["C", 0.4987, 0.8353, 0.5926], ["C", 0.5025, 0.3361, 0.5931], ["C", 0.6637, 0.6671, 0.5927], ["C", 0.8323, 0.0012, 0.5943], ["C", 0.6662, 0.1689, 0.5936], ["C", 0.8355, 0.5058, 0.592], ["C", 0.9998, 0.8365, 0.5926], ["C", 0.9998, 0.3355, 0.5922], ["Si", 0.1666, 0.6671, 0.5504], ["Si", 0.3335, 0.0003, 0.551], ["Si", 0.1672, 0.1659, 0.5509], ["Si", 0.3337, 0.5007, 0.5506], ["Si", 0.4997, 0.8337, 0.5508], ["Si", 0.5005, 0.3338, 0.5511], ["Si", 0.6658, 0.6664, 0.5509], ["Si", 0.8331, 1.0, 0.5512], ["Si", 0.6662, 0.1669, 0.5512], ["Si", 0.8335, 0.5011, 0.5506], ["Si", 0.0, 0.8341, 0.5508], ["Si", 0.9996, 0.3336, 0.5504], ["C", 0.1667, 0.5, 0.537], ["C", 0.3333, 0.8333, 0.537], ["C", 0.1667, 1.0, 0.537], ["C", 0.3333, 0.3333, 0.537], ["C", 0.5, 0.6667, 0.537], ["C", 0.5, 0.1667, 0.537], ["C", 0.6667, 0.5, 0.537], ["C", 0.8333, 0.8333, 0.537], ["C", 0.6667, 1.0, 0.537], ["C", 0.8333, 0.3333, 0.537], ["C", 0.0, 0.6667, 0.537], ["C", 0.0, 0.1667, 0.537], ["Si", 0.1667, 0.5, 0.4951], ["Si", 0.3333, 0.8333, 0.4951], ["Si", 0.1667, 1.0, 0.4951], ["Si", 0.3333, 0.3333, 0.4951], ["Si", 0.5, 0.6667, 0.4951], ["Si", 0.5, 0.1667, 0.4951], ["Si", 0.6667, 0.5, 0.4951], ["Si", 0.8333, 0.8333, 0.4951], ["Si", 0.6667, 1.0, 0.4951], ["Si", 0.8333, 0.3333, 0.4951], ["Si", 0.0, 0.6667, 0.4951], ["Si", 0.0, 0.1667, 0.4951], ["C", 0.1667, 0.6667, 0.4811], ["C", 0.3333, 0.0, 0.4811], ["C", 0.1667, 0.1667, 0.4811], ["C", 0.3333, 0.5, 0.4811], ["C", 0.5, 0.8333, 0.4811], ["C", 0.5, 0.3333, 0.4811], ["C", 0.6667, 0.6667, 0.4811], ["C", 0.8333, 0.0, 0.4811], ["C", 0.6667, 0.1667, 0.4811], ["C", 0.8333, 0.5, 0.4811], ["C", 0.0, 0.8333, 0.4811], ["C", 0.0, 0.3333, 0.4811], ["Si", 0.1667, 0.6667, 0.4393], ["Si", 0.3333, 0.0, 0.4393], ["Si", 0.1667, 0.1667, 0.4393], ["Si", 0.3333, 0.5, 0.4393], ["Si", 0.5, 0.8333, 0.4393], ["Si", 0.5, 0.3333, 0.4393], ["Si", 0.6667, 0.6667, 0.4393], ["Si", 0.8333, 0.0, 0.4393], ["Si", 0.6667, 0.1667, 0.4393], ["Si", 0.8333, 0.5, 0.4393], ["Si", 0.0, 0.8333, 0.4393], ["Si", 0.0, 0.3333, 0.4393], ["C", 1.0, 0.5, 0.4255], ["C", 0.1667, 0.8333, 0.4255], ["C", 0.0, 0.0, 0.4255], ["C", 0.1667, 0.3333, 0.4255], ["C", 0.3333, 0.6667, 0.4255], ["C", 0.3333, 0.1667, 0.4255], ["C", 0.5, 0.5, 0.4255], ["C", 0.6667, 0.8333, 0.4255], ["C", 0.5, 1.0, 0.4255], ["C", 0.6667, 0.3333, 0.4255], ["C", 0.8333, 0.6667, 0.4255], ["C", 0.8333, 0.1667, 0.4255], ["Si", 1.0, 0.5, 0.3836], ["Si", 0.1667, 0.8333, 0.3836], ["Si", 0.0, 0.0, 0.3836], ["Si", 0.1667, 0.3333, 0.3836], ["Si", 0.3333, 0.6667, 0.3836], ["Si", 0.3333, 0.1667, 0.3836], ["Si", 0.5, 0.5, 0.3836], ["Si", 0.6667, 0.8333, 0.3836], ["Si", 0.5, 1.0, 0.3836], ["Si", 0.6667, 0.3333, 0.3836], ["Si", 0.8333, 0.6667, 0.3836], ["Si", 0.8333, 0.1667, 0.3836], ["C", 0.1667, 0.6667, 0.3697], ["C", 0.3333, 0.0, 0.3697], ["C", 0.1667, 0.1667, 0.3697], ["C", 0.3333, 0.5, 0.3697], ["C", 0.5, 0.8333, 0.3697], ["C", 0.5, 0.3333, 0.3697], ["C", 0.6667, 0.6667, 0.3697], ["C", 0.8333, 0.0, 0.3697], ["C", 0.6667, 0.1667, 0.3697], ["C", 0.8333, 0.5, 0.3697], ["C", 0.0, 0.8333, 0.3697], ["C", 0.0, 0.3333, 0.3697], ["H", 0.1667, 0.6667, 0.346], ["H", 0.3333, 0.0, 0.346], ["H", 0.1667, 0.1667, 0.346], ["H", 0.3333, 0.5, 0.346], ["H", 0.5, 0.8333, 0.346], ["H", 0.5, 0.3333, 0.346], ["H", 0.6667, 0.6667, 0.346], ["H", 0.8333, 0.0, 0.346], ["H", 0.6667, 0.1667, 0.346], ["H", 0.8333, 0.5, 0.346], ["H", 0.0, 0.8333, 0.346], ["H", 0.0, 0.3333, 0.346], ["Si", 0.0023, 0.5013, 0.9996], ["Si", 0.1664, 0.8328, 0.0004], ["Si", 0.9968, 0.9999, 0.9994], ["Si", 0.1669, 0.3327, 0.9998], ["Si", 0.3339, 0.6618, 0.0019], ["Si", 0.3336, 0.1692, 0.9991], ["Si", 0.5049, 0.5022, 0.0011], ["Si", 0.6665, 0.8322, 0.9994], ["Si", 0.4993, 0.997, 0.9996], ["Si", 0.6696, 0.3395, 0.9989], ["Si", 0.8371, 0.6711, 0.0025], ["Si", 0.8347, 0.1658, 0.9979], ["C", 0.1678, 0.6668, 0.0143], ["C", 0.3343, 0.0019, 0.013], ["C", 0.1663, 0.1661, 0.0132], ["C", 0.3347, 0.4963, 0.0143], ["C", 0.5002, 0.8325, 0.0141], ["C", 0.5013, 0.3333, 0.0136], ["C", 0.668, 0.6681, 0.0147], ["C", 0.8318, 0.0003, 0.0135], ["C", 0.6673, 0.1683, 0.0115], ["C", 0.8354, 0.5011, 0.014], ["C", 0.0033, 0.8373, 0.0144], ["C", 0.0002, 0.3325, 0.0131], ["Si", 0.1665, 0.6667, 0.0559], ["Si", 0.3335, 0.0006, 0.0554], ["Si", 0.1665, 0.1665, 0.0554], ["Si", 0.3334, 0.499, 0.0561], ["Si", 0.5003, 0.8336, 0.0558], ["Si", 0.5002, 0.333, 0.0557], ["Si", 0.6667, 0.6672, 0.0561], ["Si", 0.8331, 0.0003, 0.0553], ["Si", 0.667, 0.1671, 0.0548], ["Si", 0.8335, 0.4997, 0.0558], ["Si", 0.0009, 0.8345, 0.056], ["Si", 0.9998, 0.3327, 0.0553], ["C", 0.1667, 0.5, 0.0695], ["C", 0.3333, 0.8333, 0.0695], ["C", 0.1667, 1.0, 0.0695], ["C", 0.3333, 0.3333, 0.0695], ["C", 0.5, 0.6667, 0.0695], ["C", 0.5, 0.1667, 0.0695], ["C", 0.6667, 0.5, 0.0695], ["C", 0.8333, 0.8333, 0.0695], ["C", 0.6667, 1.0, 0.0695], ["C", 0.8333, 0.3333, 0.0695], ["C", 0.0, 0.6667, 0.0695], ["C", 0.0, 0.1667, 0.0695], ["Si", 0.1667, 0.5, 0.1115], ["Si", 0.3333, 0.8333, 0.1115], ["Si", 0.1667, 1.0, 0.1115], ["Si", 0.3333, 0.3333, 0.1115], ["Si", 0.5, 0.6667, 0.1115], ["Si", 0.5, 0.1667, 0.1115], ["Si", 0.6667, 0.5, 0.1115], ["Si", 0.8333, 0.8333, 0.1115], ["Si", 0.6667, 1.0, 0.1115], ["Si", 0.8333, 0.3333, 0.1115], ["Si", 0.0, 0.6667, 0.1115], ["Si", 0.0, 0.1667, 0.1115], ["C", 0.1667, 0.6667, 0.1254], ["C", 0.3333, 0.0, 0.1254], ["C", 0.1667, 0.1667, 0.1254], ["C", 0.3333, 0.5, 0.1254], ["C", 0.5, 0.8333, 0.1254], ["C", 0.5, 0.3333, 0.1254], ["C", 0.6667, 0.6667, 0.1254], ["C", 0.8333, 0.0, 0.1254], ["C", 0.6667, 0.1667, 0.1254], ["C", 0.8333, 0.5, 0.1254], ["C", 0.0, 0.8333, 0.1254], ["C", 0.0, 0.3333, 0.1254], ["Si", 0.1667, 0.6667, 0.1672], ["Si", 0.3333, 0.0, 0.1672], ["Si", 0.1667, 0.1667, 0.1672], ["Si", 0.3333, 0.5, 0.1672], ["Si", 0.5, 0.8333, 0.1672], ["Si", 0.5, 0.3333, 0.1672], ["Si", 0.6667, 0.6667, 0.1672], ["Si", 0.8333, 0.0, 0.1672], ["Si", 0.6667, 0.1667, 0.1672], ["Si", 0.8333, 0.5, 0.1672], ["Si", 0.0, 0.8333, 0.1672], ["Si", 0.0, 0.3333, 0.1672], ["C", 1.0, 0.5, 0.181], ["C", 0.1667, 0.8333, 0.181], ["C", 0.0, 0.0, 0.181], ["C", 0.1667, 0.3333, 0.181], ["C", 0.3333, 0.6667, 0.181], ["C", 0.3333, 0.1667, 0.181], ["C", 0.5, 0.5, 0.181], ["C", 0.6667, 0.8333, 0.181], ["C", 0.5, 1.0, 0.181], ["C", 0.6667, 0.3333, 0.181], ["C", 0.8333, 0.6667, 0.181], ["C", 0.8333, 0.1667, 0.181], ["Si", 1.0, 0.5, 0.2229], ["Si", 0.1667, 0.8333, 0.2229], ["Si", 0.0, 0.0, 0.2229], ["Si", 0.1667, 0.3333, 0.2229], ["Si", 0.3333, 0.6667, 0.2229], ["Si", 0.3333, 0.1667, 0.2229], ["Si", 0.5, 0.5, 0.2229], ["Si", 0.6667, 0.8333, 0.2229], ["Si", 0.5, 1.0, 0.2229], ["Si", 0.6667, 0.3333, 0.2229], ["Si", 0.8333, 0.6667, 0.2229], ["Si", 0.8333, 0.1667, 0.2229], ["C", 0.1667, 0.6667, 0.2369], ["C", 0.3333, 0.0, 0.2369], ["C", 0.1667, 0.1667, 0.2369], ["C", 0.3333, 0.5, 0.2369], ["C", 0.5, 0.8333, 0.2369], ["C", 0.5, 0.3333, 0.2369], ["C", 0.6667, 0.6667, 0.2369], ["C", 0.8333, 0.0, 0.2369], ["C", 0.6667, 0.1667, 0.2369], ["C", 0.8333, 0.5, 0.2369], ["C", 0.0, 0.8333, 0.2369], ["C", 0.0, 0.3333, 0.2369], ["H", 0.1667, 0.6667, 0.2605], ["H", 0.3333, 0.0, 0.2605], ["H", 0.1667, 0.1667, 0.2605], ["H", 0.3333, 0.5, 0.2605], ["H", 0.5, 0.8333, 0.2605], ["H", 0.5, 0.3333, 0.2605], ["H", 0.6667, 0.6667, 0.2605], ["H", 0.8333, 0.0, 0.2605], ["H", 0.6667, 0.1667, 0.2605], ["H", 0.8333, 0.5, 0.2605], ["H", 0.0, 0.8333, 0.2605], ["H", 0.0, 0.3333, 0.2605], ["Zr", 0.7025, 0.1279, 0.8585], ["O", 0.3206, 0.9593, 0.9156], ["Pr", 0.7608, 0.9588, 0.9237], ["O", 0.3345, 0.183, 0.9619], ["O", 0.003, 0.5029, 0.6418], ["O", 0.2815, 0.7532, 0.8372], ["Pr", 0.2219, 0.2467, 0.7907], ["O", 0.2395, 0.4295, 0.6921], ["O", 0.7866, 0.0025, 0.8603], ["O", 0.4831, 0.0637, 0.8689], ["O", 0.0079, 0.072, 0.8196], ["O", 0.5659, 0.7216, 0.7783], ["O", 0.6642, 0.8288, 0.9636], ["O", 0.305, 0.458, 0.7623], ["O", 0.8335, 0.4774, 0.9093], ["Zr", 0.8197, 0.9947, 0.6648], ["O", 0.926, 0.6096, 0.8462], ["O", 0.5035, 0.5914, 0.8411], ["O", 0.5553, 0.647, 0.708], ["O", 0.6921, 0.3568, 0.6425], ["Zr", 0.931, 0.1143, 0.7373], ["O", 0.5148, 0.5015, 0.9643], ["O", 0.987, 0.4582, 0.7014], ["O", 0.9897, 0.0004, 0.9633], ["O", 0.9853, 0.1803, 0.6919], ["Zr", 0.3202, 0.7933, 0.9406], ["O", 0.4676, 0.8238, 0.9056], ["Pr", 0.1221, 0.9901, 0.9263], ["O", 0.1404, 0.3825, 0.8187], ["O", 0.7671, 0.9529, 0.7064], ["Pr", 0.5287, 0.4643, 0.7392], ["O", 0.1754, 0.3362, 0.9627], ["O", 0.3511, 0.7136, 0.6992], ["O", 0.2462, 0.2579, 0.8507], ["O", 0.8406, 0.6799, 0.9666], ["O", 0.0667, 0.5759, 0.7886], ["Zr", 0.3354, 0.129, 0.8579], ["Zr", 0.3341, 0.8423, 0.8765], ["Zr", 0.424, 0.5962, 0.6744], ["O", 0.3174, 0.7823, 0.7604], ["O", 0.3403, 0.218, 0.9035], ["O", 0.9045, 0.2893, 0.8484], ["O", 0.9959, 0.0043, 0.6446], ["O", 0.2668, 0.4341, 0.9028], ["O", 0.6529, 0.8309, 0.6435], ["O", 0.3253, 0.0754, 0.8131], ["O", 0.8445, 0.1802, 0.644], ["O", 0.5011, 0.346, 0.7867], ["Pr", 0.7567, 0.8941, 0.8087], ["O", 0.1627, 0.8279, 0.6419], ["O", 0.8306, 0.6821, 0.6419], ["Zr", 0.0234, 0.1852, 0.8556], ["O", 0.7329, 0.1572, 0.9042], ["O", 0.75, 0.3449, 0.804], ["Pr", 0.2107, 0.1876, 0.679], ["O", 0.4399, 0.9948, 0.7018], ["Zr", 0.3472, 0.3679, 0.9366], ["Pr", 0.5706, 0.2319, 0.6823], ["O", 0.8628, 0.7473, 0.8021], ["Pr", 0.1726, 0.5507, 0.7366], ["Zr", 0.7245, 0.5515, 0.9356], ["Pr", 0.9931, 0.3544, 0.9281], ["Zr", 0.4165, 0.4423, 0.8722], ["Pr", 0.689, 0.5231, 0.82], ["O", 0.9867, 0.2985, 0.762], ["Pr", 0.5507, 0.8544, 0.7373], ["O", 0.3324, 0.6507, 0.9658], ["O", 0.4864, 0.5019, 0.6432], ["Pr", 0.0922, 0.7927, 0.8142], ["O", 0.8378, 0.1658, 0.9612], ["O", 0.164, 0.6797, 0.9035], ["O", 0.521, 0.3328, 0.8543], ["O", 0.6704, 0.3599, 0.9619], ["O", 0.1654, 0.3301, 0.6405], ["O", 0.3328, 0.6785, 0.6425], ["Zr", 0.5438, 0.1714, 0.7954], ["O", 0.4875, 0.981, 0.9627], ["Zr", 0.9592, 0.3773, 0.8016], ["Zr", 0.0344, 0.3679, 0.669], ["O", 0.6958, 0.4532, 0.7077], ["Pr", 0.5378, 0.166, 0.9258], ["Zr", 0.9729, 0.6562, 0.8876], ["Zr", 0.3138, 0.8422, 0.6718], ["O", 0.0113, 0.1276, 0.8993], ["O", 0.6169, 0.0494, 0.8179], ["O", 0.1661, 0.9066, 0.8663], ["O", 0.0058, 0.5001, 0.9637], ["O", 0.8766, 0.7489, 0.9084], ["O", 0.3852, 0.2343, 0.7132], ["Pr", 0.9023, 0.6128, 0.681], ["O", 0.5479, 0.4961, 0.9088], ["O", 0.773, 0.0056, 0.7646], ["O", 0.4889, 0.9956, 0.6439], ["O", 0.1469, 0.8108, 0.702], ["Pr", 0.2824, 0.9756, 0.7384], ["O", 0.172, 0.832, 0.9638], ["Pr", 0.35, 0.6306, 0.8033], ["O", 0.3524, 0.1721, 0.6436], ["O", 0.0933, 0.0833, 0.7468], ["O", 0.5228, 0.0967, 0.7569]]}, "structure_after_r2scan": {"lattice_angstrom": [[9.228, 5.328, 0.0], [-9.228, 5.328, 0.0], [0.0, 0.0, 45.183]], "sites_fractional": [["Si", 0.0003, 0.502, 0.6058], ["Si", 0.1652, 0.8334, 0.606], ["Si", 0.0009, 0.9987, 0.6071], ["Si", 0.1673, 0.3317, 0.6048], ["Si", 0.3318, 0.6665, 0.606], ["Si", 0.3393, 0.1672, 0.6073], ["Si", 0.4983, 0.4987, 0.6073], ["Si", 0.6597, 0.8277, 0.6061], ["Si", 0.4966, 0.998, 0.6077], ["Si", 0.6729, 0.3398, 0.6076], ["Si", 0.8322, 0.6697, 0.6072], ["Si", 0.8319, 0.1682, 0.6063], ["C", 0.1665, 0.6668, 0.5923], ["C", 0.3332, 0.9999, 0.5926], ["C", 0.1686, 0.1648, 0.5932], ["C", 0.3328, 0.5001, 0.5925], ["C", 0.498, 0.8331, 0.5926], ["C", 0.5028, 0.335, 0.5934], ["C", 0.6638, 0.6651, 0.5927], ["C", 0.8317, 0.999, 0.594], ["C", 0.6653, 0.1669, 0.5938], ["C", 0.8358, 0.5041, 0.5925], ["C", 0.9995, 0.8346, 0.5926], ["C", 0.9991, 0.3329, 0.5926], ["Si", 0.1665, 0.6666, 0.5507], ["Si", 0.3335, 0.0001, 0.551], ["Si", 0.1672, 0.1656, 0.551], ["Si", 0.3336, 0.5003, 0.5508], ["Si", 0.4994, 0.8333, 0.5508], ["Si", 0.5007, 0.3337, 0.5513], ["Si", 0.6658, 0.6659, 0.551], ["Si", 0.8329, 0.9996, 0.5512], ["Si", 0.666, 0.1665, 0.5514], ["Si", 0.8337, 0.501, 0.551], ["Si", 1.0, 0.8337, 0.5509], ["Si", 0.9994, 0.3332, 0.5506], ["C", 0.1667, 0.5, 0.537], ["C", 0.3333, 0.8333, 0.537], ["C", 0.1667, 1.0, 0.537], ["C", 0.3333, 0.3333, 0.537], ["C", 0.5, 0.6667, 0.537], ["C", 0.5, 0.1667, 0.537], ["C", 0.6667, 0.5, 0.537], ["C", 0.8333, 0.8333, 0.537], ["C", 0.6667, 1.0, 0.537], ["C", 0.8333, 0.3333, 0.537], ["C", 0.0, 0.6667, 0.537], ["C", 0.0, 0.1667, 0.537], ["Si", 0.1667, 0.5, 0.4951], ["Si", 0.3333, 0.8333, 0.4951], ["Si", 0.1667, 1.0, 0.4951], ["Si", 0.3333, 0.3333, 0.4951], ["Si", 0.5, 0.6667, 0.4951], ["Si", 0.5, 0.1667, 0.4951], ["Si", 0.6667, 0.5, 0.4951], ["Si", 0.8333, 0.8333, 0.4951], ["Si", 0.6667, 1.0, 0.4951], ["Si", 0.8333, 0.3333, 0.4951], ["Si", 0.0, 0.6667, 0.4951], ["Si", 0.0, 0.1667, 0.4951], ["C", 0.1667, 0.6667, 0.4811], ["C", 0.3333, 0.0, 0.4811], ["C", 0.1667, 0.1667, 0.4811], ["C", 0.3333, 0.5, 0.4811], ["C", 0.5, 0.8333, 0.4811], ["C", 0.5, 0.3333, 0.4811], ["C", 0.6667, 0.6667, 0.4811], ["C", 0.8333, 0.0, 0.4811], ["C", 0.6667, 0.1667, 0.4811], ["C", 0.8333, 0.5, 0.4811], ["C", 0.0, 0.8333, 0.4811], ["C", 0.0, 0.3333, 0.4811], ["Si", 0.1667, 0.6667, 0.4393], ["Si", 0.3333, 0.0, 0.4393], ["Si", 0.1667, 0.1667, 0.4393], ["Si", 0.3333, 0.5, 0.4393], ["Si", 0.5, 0.8333, 0.4393], ["Si", 0.5, 0.3333, 0.4393], ["Si", 0.6667, 0.6667, 0.4393], ["Si", 0.8333, 0.0, 0.4393], ["Si", 0.6667, 0.1667, 0.4393], ["Si", 0.8333, 0.5, 0.4393], ["Si", 0.0, 0.8333, 0.4393], ["Si", 0.0, 0.3333, 0.4393], ["C", 1.0, 0.5, 0.4255], ["C", 0.1667, 0.8333, 0.4255], ["C", 0.0, 0.0, 0.4255], ["C", 0.1667, 0.3333, 0.4255], ["C", 0.3333, 0.6667, 0.4255], ["C", 0.3333, 0.1667, 0.4255], ["C", 0.5, 0.5, 0.4255], ["C", 0.6667, 0.8333, 0.4255], ["C", 0.5, 1.0, 0.4255], ["C", 0.6667, 0.3333, 0.4255], ["C", 0.8333, 0.6667, 0.4255], ["C", 0.8333, 0.1667, 0.4255], ["Si", 1.0, 0.5, 0.3836], ["Si", 0.1667, 0.8333, 0.3836], ["Si", 0.0, 0.0, 0.3836], ["Si", 0.1667, 0.3333, 0.3836], ["Si", 0.3333, 0.6667, 0.3836], ["Si", 0.3333, 0.1667, 0.3836], ["Si", 0.5, 0.5, 0.3836], ["Si", 0.6667, 0.8333, 0.3836], ["Si", 0.5, 1.0, 0.3836], ["Si", 0.6667, 0.3333, 0.3836], ["Si", 0.8333, 0.6667, 0.3836], ["Si", 0.8333, 0.1667, 0.3836], ["C", 0.1667, 0.6667, 0.3697], ["C", 0.3333, 0.0, 0.3697], ["C", 0.1667, 0.1667, 0.3697], ["C", 0.3333, 0.5, 0.3697], ["C", 0.5, 0.8333, 0.3697], ["C", 0.5, 0.3333, 0.3697], ["C", 0.6667, 0.6667, 0.3697], ["C", 0.8333, 0.0, 0.3697], ["C", 0.6667, 0.1667, 0.3697], ["C", 0.8333, 0.5, 0.3697], ["C", 0.0, 0.8333, 0.3697], ["C", 0.0, 0.3333, 0.3697], ["H", 0.1667, 0.6667, 0.346], ["H", 0.3333, 0.0, 0.346], ["H", 0.1667, 0.1667, 0.346], ["H", 0.3333, 0.5, 0.346], ["H", 0.5, 0.8333, 0.346], ["H", 0.5, 0.3333, 0.346], ["H", 0.6667, 0.6667, 0.346], ["H", 0.8333, 0.0, 0.346], ["H", 0.6667, 0.1667, 0.346], ["H", 0.8333, 0.5, 0.346], ["H", 0.0, 0.8333, 0.346], ["H", 0.0, 0.3333, 0.346], ["Si", 0.0002, 0.5002, 0.0001], ["Si", 0.1671, 0.8311, 0.0], ["Si", 0.9959, 0.9978, 0.9988], ["Si", 0.1672, 0.3324, 0.0], ["Si", 0.331, 0.6603, 0.0021], ["Si", 0.3324, 0.1662, 0.9994], ["Si", 0.5032, 0.5011, 0.0008], ["Si", 0.6643, 0.8309, 0.9993], ["Si", 0.5006, 0.9988, 0.9998], ["Si", 0.6679, 0.3362, 0.999], ["Si", 0.8346, 0.6684, 0.0022], ["Si", 0.8361, 0.1661, 0.9975], ["C", 0.1661, 0.6655, 0.0146], ["C", 0.3343, 0.0006, 0.0131], ["C", 0.1653, 0.1646, 0.013], ["C", 0.3343, 0.4963, 0.0145], ["C", 0.4983, 0.8319, 0.0139], ["C", 0.5, 0.3318, 0.0135], ["C", 0.6667, 0.667, 0.0146], ["C", 0.8316, 0.9994, 0.0132], ["C", 0.6686, 0.1677, 0.0117], ["C", 0.8331, 0.4993, 0.0141], ["C", 0.0025, 0.8351, 0.0138], ["C", 0.0004, 0.3321, 0.0131], ["Si", 0.1662, 0.6666, 0.0559], ["Si", 0.3334, 0.0002, 0.0554], ["Si", 0.1661, 0.1661, 0.0553], ["Si", 0.3334, 0.4989, 0.0561], ["Si", 0.4999, 0.8334, 0.0557], ["Si", 0.5, 0.3328, 0.0555], ["Si", 0.6663, 0.6668, 0.056], ["Si", 0.833, 0.0001, 0.0551], ["Si", 0.6673, 0.1669, 0.0549], ["Si", 0.833, 0.4994, 0.0557], ["Si", 0.0008, 0.8341, 0.0557], ["Si", 0.9999, 0.3326, 0.0553], ["C", 0.1667, 0.5, 0.0695], ["C", 0.3333, 0.8333, 0.0695], ["C", 0.1667, 1.0, 0.0695], ["C", 0.3333, 0.3333, 0.0695], ["C", 0.5, 0.6667, 0.0695], ["C", 0.5, 0.1667, 0.0695], ["C", 0.6667, 0.5, 0.0695], ["C", 0.8333, 0.8333, 0.0695], ["C", 0.6667, 1.0, 0.0695], ["C", 0.8333, 0.3333, 0.0695], ["C", 0.0, 0.6667, 0.0695], ["C", 0.0, 0.1667, 0.0695], ["Si", 0.1667, 0.5, 0.1115], ["Si", 0.3333, 0.8333, 0.1115], ["Si", 0.1667, 1.0, 0.1115], ["Si", 0.3333, 0.3333, 0.1115], ["Si", 0.5, 0.6667, 0.1115], ["Si", 0.5, 0.1667, 0.1115], ["Si", 0.6667, 0.5, 0.1115], ["Si", 0.8333, 0.8333, 0.1115], ["Si", 0.6667, 1.0, 0.1115], ["Si", 0.8333, 0.3333, 0.1115], ["Si", 0.0, 0.6667, 0.1115], ["Si", 0.0, 0.1667, 0.1115], ["C", 0.1667, 0.6667, 0.1254], ["C", 0.3333, 0.0, 0.1254], ["C", 0.1667, 0.1667, 0.1254], ["C", 0.3333, 0.5, 0.1254], ["C", 0.5, 0.8333, 0.1254], ["C", 0.5, 0.3333, 0.1254], ["C", 0.6667, 0.6667, 0.1254], ["C", 0.8333, 0.0, 0.1254], ["C", 0.6667, 0.1667, 0.1254], ["C", 0.8333, 0.5, 0.1254], ["C", 0.0, 0.8333, 0.1254], ["C", 0.0, 0.3333, 0.1254], ["Si", 0.1667, 0.6667, 0.1672], ["Si", 0.3333, 0.0, 0.1672], ["Si", 0.1667, 0.1667, 0.1672], ["Si", 0.3333, 0.5, 0.1672], ["Si", 0.5, 0.8333, 0.1672], ["Si", 0.5, 0.3333, 0.1672], ["Si", 0.6667, 0.6667, 0.1672], ["Si", 0.8333, 0.0, 0.1672], ["Si", 0.6667, 0.1667, 0.1672], ["Si", 0.8333, 0.5, 0.1672], ["Si", 0.0, 0.8333, 0.1672], ["Si", 0.0, 0.3333, 0.1672], ["C", 1.0, 0.5, 0.181], ["C", 0.1667, 0.8333, 0.181], ["C", 0.0, 0.0, 0.181], ["C", 0.1667, 0.3333, 0.181], ["C", 0.3333, 0.6667, 0.181], ["C", 0.3333, 0.1667, 0.181], ["C", 0.5, 0.5, 0.181], ["C", 0.6667, 0.8333, 0.181], ["C", 0.5, 1.0, 0.181], ["C", 0.6667, 0.3333, 0.181], ["C", 0.8333, 0.6667, 0.181], ["C", 0.8333, 0.1667, 0.181], ["Si", 1.0, 0.5, 0.2229], ["Si", 0.1667, 0.8333, 0.2229], ["Si", 0.0, 0.0, 0.2229], ["Si", 0.1667, 0.3333, 0.2229], ["Si", 0.3333, 0.6667, 0.2229], ["Si", 0.3333, 0.1667, 0.2229], ["Si", 0.5, 0.5, 0.2229], ["Si", 0.6667, 0.8333, 0.2229], ["Si", 0.5, 1.0, 0.2229], ["Si", 0.6667, 0.3333, 0.2229], ["Si", 0.8333, 0.6667, 0.2229], ["Si", 0.8333, 0.1667, 0.2229], ["C", 0.1667, 0.6667, 0.2369], ["C", 0.3333, 0.0, 0.2369], ["C", 0.1667, 0.1667, 0.2369], ["C", 0.3333, 0.5, 0.2369], ["C", 0.5, 0.8333, 0.2369], ["C", 0.5, 0.3333, 0.2369], ["C", 0.6667, 0.6667, 0.2369], ["C", 0.8333, 0.0, 0.2369], ["C", 0.6667, 0.1667, 0.2369], ["C", 0.8333, 0.5, 0.2369], ["C", 0.0, 0.8333, 0.2369], ["C", 0.0, 0.3333, 0.2369], ["H", 0.1667, 0.6667, 0.2605], ["H", 0.3333, 0.0, 0.2605], ["H", 0.1667, 0.1667, 0.2605], ["H", 0.3333, 0.5, 0.2605], ["H", 0.5, 0.8333, 0.2605], ["H", 0.5, 0.3333, 0.2605], ["H", 0.6667, 0.6667, 0.2605], ["H", 0.8333, 0.0, 0.2605], ["H", 0.6667, 0.1667, 0.2605], ["H", 0.8333, 0.5, 0.2605], ["H", 0.0, 0.8333, 0.2605], ["H", 0.0, 0.3333, 0.2605], ["Zr", 0.6932, 0.0796, 0.8574], ["O", 0.3257, 0.9443, 0.9116], ["Pr", 0.7765, 0.9652, 0.9258], ["O", 0.3308, 0.1727, 0.9619], ["O", 0.0035, 0.496, 0.6426], ["O", 0.2676, 0.6961, 0.8382], ["Pr", 0.216, 0.1977, 0.7903], ["O", 0.2312, 0.4137, 0.6929], ["O", 0.7792, 0.9568, 0.8604], ["O", 0.4693, 0.0067, 0.863], ["O", 0.0009, 0.0196, 0.8194], ["O", 0.5467, 0.6857, 0.7792], ["O", 0.6553, 0.8256, 0.9638], ["O", 0.2903, 0.4155, 0.7629], ["O", 0.8425, 0.4599, 0.9101], ["Zr", 0.814, 0.9837, 0.6649], ["O", 0.915, 0.5646, 0.8464], ["O", 0.4958, 0.5332, 0.8397], ["O", 0.5419, 0.6238, 0.7104], ["O", 0.6946, 0.3548, 0.6431], ["Zr", 0.923, 0.076, 0.7372], ["O", 0.5081, 0.4973, 0.964], ["O", 0.9783, 0.4371, 0.7021], ["O", 0.9882, 0.9952, 0.9626], ["O", 0.9796, 0.1604, 0.6925], ["Zr", 0.3422, 0.8025, 0.9411], ["O", 0.4688, 0.7977, 0.9062], ["Pr", 0.1211, 0.9695, 0.9266], ["O", 0.1265, 0.3244, 0.8183], ["O", 0.7487, 0.9393, 0.7063], ["Pr", 0.5171, 0.4341, 0.7398], ["O", 0.1775, 0.3362, 0.9628], ["O", 0.3457, 0.6997, 0.7006], ["O", 0.2425, 0.2118, 0.8495], ["O", 0.8356, 0.673, 0.9663], ["O", 0.0619, 0.5253, 0.79], ["Zr", 0.3219, 0.0747, 0.8583], ["Zr", 0.3286, 0.7943, 0.8764], ["Zr", 0.4173, 0.5826, 0.6757], ["O", 0.286, 0.7486, 0.7616], ["O", 0.3266, 0.1856, 0.903], ["O", 0.8945, 0.2406, 0.8467], ["O", 0.9948, 0.0021, 0.6445], ["O", 0.2734, 0.4125, 0.902], ["O", 0.651, 0.8261, 0.643], ["O", 0.3077, 0.0233, 0.8125], ["O", 0.8399, 0.1706, 0.6442], ["O", 0.4887, 0.2977, 0.7865], ["Pr", 0.7492, 0.8445, 0.8087], ["O", 0.1642, 0.8279, 0.6418], ["O", 0.831, 0.6811, 0.6425], ["Zr", 0.0161, 0.1394, 0.854], ["O", 0.7186, 0.1313, 0.9023], ["O", 0.7378, 0.2941, 0.8036], ["Pr", 0.2031, 0.1783, 0.6783], ["O", 0.4244, 0.9804, 0.7006], ["Zr", 0.3463, 0.352, 0.9376], ["Pr", 0.5515, 0.2144, 0.6804], ["O", 0.8469, 0.6917, 0.8011], ["Pr", 0.1634, 0.5185, 0.737], ["Zr", 0.7355, 0.5395, 0.9348], ["Pr", 0.0082, 0.3669, 0.9288], ["Zr", 0.4099, 0.3895, 0.8724], ["Pr", 0.6806, 0.4686, 0.8204], ["O", 0.9726, 0.2578, 0.7604], ["Pr", 0.5382, 0.8273, 0.7401], ["O", 0.3225, 0.6452, 0.9661], ["O", 0.4852, 0.4986, 0.6435], ["Pr", 0.0852, 0.7409, 0.8126], ["O", 0.8457, 0.169, 0.9607], ["O", 0.1598, 0.6498, 0.9051], ["O", 0.5157, 0.2774, 0.8567], ["O", 0.6673, 0.3492, 0.9619], ["O", 0.1646, 0.326, 0.6411], ["O", 0.3326, 0.6712, 0.6429], ["Zr", 0.5298, 0.1178, 0.7955], ["O", 0.494, 0.9906, 0.9625], ["Zr", 0.9454, 0.3244, 0.8008], ["Zr", 0.0248, 0.351, 0.6692], ["O", 0.6864, 0.4292, 0.708], ["Pr", 0.5409, 0.1712, 0.923], ["Zr", 0.9787, 0.6401, 0.886], ["Zr", 0.3058, 0.8256, 0.6713], ["O", 0.012, 0.0946, 0.8984], ["O", 0.6178, 0.0033, 0.8156], ["O", 0.1504, 0.8526, 0.8652], ["O", 0.9999, 0.4998, 0.9644], ["O", 0.8811, 0.7295, 0.9081], ["O", 0.3748, 0.2178, 0.7131], ["Pr", 0.8884, 0.5853, 0.6802], ["O", 0.5469, 0.441, 0.9099], ["O", 0.7725, 0.9588, 0.7651], ["O", 0.4851, 0.9892, 0.6439], ["O", 0.1298, 0.7805, 0.7009], ["Pr", 0.2647, 0.9427, 0.7371], ["O", 0.1806, 0.8325, 0.9634], ["Pr", 0.3343, 0.5732, 0.8048], ["O", 0.3526, 0.1703, 0.6437], ["O", 0.0891, 0.0459, 0.7465], ["O", 0.511, 0.044, 0.7572]]}, "definitions": "The barrier for holes is the channel's valence edge less the insulator's, and that for electrons is the insulator's conduction edge less the channel's. By our own rule, the glass's valence edge passes over one filled level for every 20 anions, which in oxides usually puts it 0.2 to 0.7 eV under the highest, and with nitrogen can put it further. Its conduction edge passes over up to as many empty levels that are spread over fewer than ten atoms.", "run_times": ["r²SCAN and HSE06 on the channel's crystal in our DFT code (8 atoms): 8 s on 16 vCPUs (Intel Xeon).", "melt, quench and vibrations of the glass with PET-MAD, 6 runs (99 atoms): 1,091 to 2,233 s each on 4 vCPUs (AMD EPYC, Intel Xeon).", "r²SCAN relaxation of the glass in our DFT code, 6 runs (99 atoms): 152 to 2,165 s each on 16 vCPUs (AMD EPYC, Intel Xeon).", "levels of the glass in our DFT code, once with HSE06 and twice with dielectric-dependent PBE0, 6 runs (99 atoms): 219 to 411 s each on 16 vCPUs (AMD EPYC, Intel Xeon).", "melt and quench of the insulator on the channel with PET-MAD, 10 runs (268 atoms): 625 to 1,461 s each on 16 vCPUs (AMD EPYC, Intel Xeon).", "r²SCAN relaxation of the stack in our DFT code, 10 runs (364 atoms): 320 to 1,356 s each on 16 vCPUs (AMD EPYC, Intel Xeon)."]}